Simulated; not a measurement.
{"material": "Ba2MgIr4Ge4", "space_group": "Cmcm (63)", "method": "Plane-wave PAW DFT in our DFT code, on a perfect, fully ordered crystal, which may really be disordered, or stable only at another pressure or temperature. The main method, r²SCAN, relaxed it at 0 K within its space group, and searched its primitive cell for a lower electronic or magnetic state. Its Fermi surface is in r²SCAN, PBEsol, LAK (the meta-GGA of Lebeda, Aschebrock and Kümmel), HSE06 and r²SCAN with spin–orbit coupling, all from that structure and any moments, with no further search. Spin–orbit coupling is left out unless it's named. The interpolated bands were cut into sheets at a row of energies, for a thermal mean at 295 K, and Chambers's formula was summed over the electrons' semiclassical orbits on them, without magnetic breakdown. Except in any section on phonons, the scattering isn't calculated. Every state is assumed to have either the same mean free path λ or the same relaxation time, whose size then cancels from the weak-field Hall coefficient. In r²SCAN with spin–orbit coupling the sheets are the program's coarser ones, since the run with the usual ones failed. The Hall tensors for assumed scattering in r²SCAN with spin–orbit coupling, at 295 K, and any bands' parts of them, come instead from further runs, in which our own code summed the weak-field limit of Chambers's formula over the sheets' triangles, with no orbits. Those sheets were cut at the usual accuracy.", "definitions": "The Hall tensor R is that of E = (R B) × J, and is negative for electrons. Its mean is a third of its trace. The Hall density is 1/|eR|, from that mean, and counts the carriers only for a single round pocket. ρλ is the resistivity times an equal path, and its mean is that of the mean conductivity. The Hall mobility is the size of the mean R over the mean resistivity, so in an anisotropic metal it mixes directions. It's left out where the anisotropy is extreme, or puts it above the mobility for every choice of axes. The ballistic conductance is per area of the named plane. x lies along a, y in the plane of a and b, and z at right angles to both.", "tests": "Our tests, as shares of a Hall tensor's largest component (or of 0.5e-10 m³/C, if that is more), for assumed scattering: in the main method, finer meshes and sheets moved about 4,000 metals' tensors at 0 K by a median 0.3%, about one in 100 by over 10%, and the worst by 56%. Our own sum over the triangles stands in for the orbits where the usual sheets failed, where ρλ differs over tenfold between directions, or where the tensors at 0 and 295 K lie very far apart. In PBEsol, VASP with BoltzTraP2 repeated 131 cells of up to 8 atoms within a median 2.5% for equal paths and 5% for equal times, though a tenth were over about 20% off, and the worst 73%. The finer settings moved the mean transverse magnetoresistance at 100 T nm by a median 0.3% of itself and up to 20%, where it's over 0.001%. HSE06's k-mesh is twice as coarse as the others', and neither it nor the phonons' meshes were tested.", "lab_check": "Our Hall coefficients missed their lab check, which was fixed beforehand for equal paths. In 15 nonmagnetic compounds at room temperature, two of them silicides and none an aluminide, the main method's differed from the measured ones by a median 59%, with one sign wrong, and 5 of 14 elements' signs were wrong too. For equal times the compounds' differed by 57%, with no sign wrong. With the phonons' own scattering they differed by 39%, with no sign wrong, in the 14 that gave a value. Most of the measurements are of films or were read off figures, and three doubtful ones were left out. Other studies of three of our worst misses, which we looked for only afterwards, differ from those used by up to tenfold and lie nearer to ours, so these figures may overstate our errors up to twofold.", "doubts": ["Some of these results are doubtful; see the notes after them."], "with_the_phonons'_scattering": "Its phonons weren't calculated, so its stability is unchecked too.", "Hall_coefficient_at_295_K_for_assumed_scattering_1e-10_m3_C": {"r²SCAN": {"equal_mean_free_paths": {"field along a": 8.68, "field along b": 7.83, "field along c": 11.7, "mean": 9.4}, "equal_relaxation_times": {"field along a": 3.36, "field along b": -3.49, "field along c": 10.6, "mean": 3.48}}, "PBEsol": {"equal_mean_free_paths": {"field along a": 5.5, "field along b": 7.47, "field along c": 12.1, "mean": 8.35}, "equal_relaxation_times": {"field along a": 0.701, "field along b": -3.49, "field along c": 10.3, "mean": 2.51}}, "LAK": {"equal_mean_free_paths": {"field along a": 7.08, "field along b": 7.92, "field along c": 9.94, "mean": 8.31}, "equal_relaxation_times": {"field along a": 0.701, "field along b": -3.1, "field along c": 9.31, "mean": 2.31}}, "HSE06": {"equal_mean_free_paths": {"field along a": 5.75, "field along b": 9.46, "field along c": 11.3, "mean": 8.84}, "equal_relaxation_times": {"field along a": 0.097, "field along b": -3.77, "field along c": 10.8, "mean": 2.38}}, "r²SCAN with spin–orbit coupling": {"equal_mean_free_paths": {"field along a": 10.2, "field along b": 0.916, "field along c": 4.29, "mean": 5.15}, "equal_relaxation_times": {"field along a": -2.83, "field along b": -12.7, "field along c": -4.71, "mean": -6.74}}}, "its_mean_for_equal_paths": {"sign": "All 5 methods with a value have it positive, though they share that assumption.", "range_across_methods_1e-10_m3_C": 4.25, "as_percent_of_their_mean_size": 53.0, "equal_times_give_the_opposite_sign_in": ["r²SCAN with spin–orbit coupling"]}, "from_that_mean": {"r²SCAN": {"sign": "as of holes", "Hall_density_1e22_per_cm3": 0.664, "Hall_density_per_atom": 0.139, "Hall_mobility_for_each_nm_of_path_cm2_V_s": 2.76}, "PBEsol": {"sign": "as of holes", "Hall_density_1e22_per_cm3": 0.748, "Hall_density_per_atom": 0.157, "Hall_mobility_for_each_nm_of_path_cm2_V_s": 2.47}, "LAK": {"sign": "as of holes", "Hall_density_1e22_per_cm3": 0.751, "Hall_density_per_atom": 0.157, "Hall_mobility_for_each_nm_of_path_cm2_V_s": 2.45}, "HSE06": {"sign": "as of holes", "Hall_density_1e22_per_cm3": 0.706, "Hall_density_per_atom": 0.148, "Hall_mobility_for_each_nm_of_path_cm2_V_s": 2.57}}, "by_band_in_r²SCAN_for_equal_paths": {"about": "The bands near the Fermi level, upwards in energy, but for those with next to no part. Two that a screw axis sticks together on a face of the zone count as one.", "bands": [{"percent_of_the_conductivity": 54.3, "part_of_the_mean_Hall_coefficient_1e-10_m3_C": 19.4}, {"percent_of_the_conductivity": 45.7, "part_of_the_mean_Hall_coefficient_1e-10_m3_C": -10.0}]}, "magnetoresistance": {"about": "The rise of the resistivity in a field, in % and to no finer than 0.001, for equal paths. It depends only on the field times the path. A mean is over fields and currents along x, y and z. These values have no lab check.", "transverse_mean": {"r²SCAN": {"100 T nm": 3.6, "1000 T nm": 96.0}, "PBEsol": {"100 T nm": 3.6, "1000 T nm": 99.0}, "LAK": {"100 T nm": 3.5, "1000 T nm": 95.0}, "HSE06": {"100 T nm": 3.6, "1000 T nm": 95.0}, "r²SCAN with spin–orbit coupling": {"100 T nm": 3.7, "1000 T nm": 110.0}}, "longitudinal_mean": {"r²SCAN": {"100 T nm": 2.2, "1000 T nm": 37.0}, "PBEsol": {"100 T nm": 2.1, "1000 T nm": 34.0}, "LAK": {"100 T nm": 2.2, "1000 T nm": 39.0}, "HSE06": {"100 T nm": 2.2, "1000 T nm": 35.0}, "r²SCAN with spin–orbit coupling": {"100 T nm": 1.2, "1000 T nm": 19.0}}, "in_r²SCAN_at_100_T_nm": {"field along x": {"current along x": 0.69, "current along y": 5.9, "current along z": 1.9}, "field along y": {"current along x": 3.8, "current along y": 5.3, "current along z": 5.4}, "field along z": {"current along x": 0.6, "current along y": 3.8, "current along z": 0.57}}}, "Fermi_surface": {"r²SCAN": {"rho_lambda_1e-16_ohm_m2": {"along a": 25.4, "along b": 172.0, "along c": 23.4, "mean": 34.1}, "mean_speed_1e5_m_s": 3.4, "ballistic_conductance_1e15_S_m2": {"(001)": 0.273, "(100)": 0.262, "(010)": 0.0824, "(110)": 0.157, "(101)": 0.271, "(011)": 0.161, "(111)": 0.191}}, "PBEsol": {"rho_lambda_1e-16_ohm_m2": {"along a": 25.4, "along b": 150.0, "along c": 23.3, "mean": 33.7}, "mean_speed_1e5_m_s": 3.19, "ballistic_conductance_1e15_S_m2": {"(001)": 0.277, "(100)": 0.263, "(010)": 0.0882, "(110)": 0.161, "(101)": 0.272, "(011)": 0.165, "(111)": 0.194}}, "LAK": {"rho_lambda_1e-16_ohm_m2": {"along a": 25.2, "along b": 175.0, "along c": 23.3, "mean": 34.0}, "mean_speed_1e5_m_s": 3.39, "ballistic_conductance_1e15_S_m2": {"(001)": 0.276, "(100)": 0.264, "(010)": 0.0826, "(110)": 0.159, "(101)": 0.272, "(011)": 0.161, "(111)": 0.191}}, "HSE06": {"rho_lambda_1e-16_ohm_m2": {"along a": 25.5, "along b": 165.0, "along c": 23.9, "mean": 34.4}, "mean_speed_1e5_m_s": 3.79, "ballistic_conductance_1e15_S_m2": {"(001)": 0.268, "(100)": 0.261, "(010)": 0.0845, "(110)": 0.157, "(101)": 0.268, "(011)": 0.159, "(111)": 0.19}}, "r²SCAN with spin–orbit coupling": {"rho_lambda_1e-16_ohm_m2": {"along a": 30.6, "along b": 172.0, "along c": 35.1, "mean": 44.8}, "mean_speed_1e5_m_s": 2.45, "ballistic_conductance_1e15_S_m2": {"(001)": 0.19, "(100)": 0.21, "(010)": 0.0715, "(110)": 0.131, "(101)": 0.204, "(011)": 0.12, "(111)": 0.147}}}, "at_0_K": {"Hall_coefficient_1e-10_m3_C": {"r²SCAN": {"equal_mean_free_paths": {"field along a": 7.97, "field along b": 9.63, "field along c": 7.86, "mean": 8.49}, "equal_relaxation_times": {"field along a": 6.59, "field along b": -2.51, "field along c": 9.13, "mean": 4.4}}, "r²SCAN with spin–orbit coupling": {"equal_mean_free_paths": {"field along a": 18.4, "field along b": -4.22, "field along c": -4.13, "mean": 3.36}, "equal_relaxation_times": {"field along a": 4.26, "field along b": -14.9, "field along c": -9.88, "mean": -6.84}}}, "largest_change_of_a_component_with_finer_meshes_and_sheets_in_r²SCAN": {"equal_mean_free_paths": {"1e-10_m3_C": 0.061, "percent_of_the_largest_component": 0.6}, "equal_relaxation_times": {"1e-10_m3_C": 0.015, "percent_of_the_largest_component": 0.2}}}, "copper_calculated_likewise": {"Hall_coefficient_at_295_K_1e-10_m3_C": {"with_the_phonons'_scattering": {"r²SCAN": -0.399, "PBEsol": -0.389, "RPBE": -0.477}, "equal_mean_free_paths": {"r²SCAN": -0.357, "PBEsol": -0.358, "LAK": -0.35, "HSE06": -0.375}, "equal_relaxation_times": {"r²SCAN": -0.452, "PBEsol": -0.453, "LAK": -0.444, "HSE06": -0.472}}, "transverse_magnetoresistance_at_100_T_nm_percent": {"r²SCAN": 0.027, "PBEsol": 0.027, "LAK": 0.027, "HSE06": 0.028}}, "structure_in_r²SCAN": {"conventional_cell": {"lengths_A": [11.1342, 7.1363, 11.5912], "angles_deg": [90.0, 90.0, 90.0]}, "primitive_vectors_A": [[5.5671, -3.5682, 0.0], [5.5671, 3.5682, 0.0], [0.0, 0.0, 11.5912]], "fractional_sites": [["Ba", 0.2047, 0.2047, 0.0], ["Ba", 0.7953, 0.7953, 0.5], ["Ba", 0.7953, 0.7953, 0.0], ["Ba", 0.2047, 0.2047, 0.5], ["Mg", 0.9813, 0.0187, 0.25], ["Mg", 0.0187, 0.9813, 0.75], ["Ir", 0.6781, 0.3219, 0.63], ["Ir", 0.3219, 0.6781, 0.13], ["Ir", 0.6781, 0.3219, 0.87], ["Ir", 0.3219, 0.6781, 0.37], ["Ir", 0.7595, 0.4953, 0.25], ["Ir", 0.2405, 0.5047, 0.75], ["Ir", 0.5047, 0.2405, 0.25], ["Ir", 0.4953, 0.7595, 0.75], ["Ge", 0.6652, 0.3348, 0.0772], ["Ge", 0.3348, 0.6652, 0.5772], ["Ge", 0.6652, 0.3348, 0.4228], ["Ge", 0.3348, 0.6652, 0.9228], ["Ge", 0.4787, 0.8922, 0.25], ["Ge", 0.5213, 0.1078, 0.75], ["Ge", 0.1078, 0.5213, 0.25], ["Ge", 0.8922, 0.4787, 0.75]]}, "notes_on_the_results": {"doubts": ["In HSE06 the program warned of a possible lower state, with a gap or unpaired spins, though true metals can get that warning too. None was searched for.", "For a field along at least one axis, the Hall coefficient's sign depends on the scattering.", "In r²SCAN its ρλ differs 7.3-fold between directions, so a polycrystal's Hall coefficient can lie far from this mean."]}, "run_times": ["r²SCAN relaxation of the crystal, with a search for lower electronic states, in our DFT code (22 atoms): 699 s on 32 vCPUs (Intel Xeon).", "r²SCAN Fermi sheets at 295 K, with their orbits in a magnetic field, in our DFT code (22 atoms): 347 s on 16 vCPUs (AMD EPYC).", "r²SCAN Fermi sheets at 0 K, with their orbits in a magnetic field, in our DFT code, 2 runs (22 atoms): 214 to 307 s each on 16 vCPUs (AMD EPYC 9755, Intel Xeon).", "PBEsol Fermi sheets at 295 K, with their orbits in a magnetic field, in our DFT code (22 atoms): 822 s on 16 vCPUs (Intel Xeon).", "LAK Fermi sheets at 295 K, with their orbits in a magnetic field, in our DFT code (22 atoms): 335 s on 16 vCPUs (AMD EPYC).", "HSE06 Fermi sheets at 295 K, with their orbits in a magnetic field, in our DFT code (22 atoms): 449 s on 16 vCPUs (AMD EPYC).", "r²SCAN with spin–orbit coupling Fermi sheets at 295 K, with their orbits in a magnetic field, in our DFT code, in which at least one calculation stopped for want of memory: 786 s on 16 vCPUs (Intel Xeon).", "r²SCAN with spin–orbit coupling Fermi sheets at 295 K, with their orbits in a magnetic field, in our DFT code (22 atoms): 317 s on 16 vCPUs (Intel Xeon).", "r²SCAN with spin–orbit coupling Fermi sheets at 0 K, with their orbits in a magnetic field, in our DFT code (22 atoms): 1,167 s on 16 vCPUs (Intel Xeon).", "r²SCAN with spin–orbit coupling Fermi sheets at 295 K, for the sum over their triangles, in our DFT code, in which at least one calculation stopped for want of memory: 179 s on 16 vCPUs (AMD EPYC).", "r²SCAN with spin–orbit coupling Fermi sheets at 295 K, for the sum over their triangles, in our DFT code (22 atoms): 1,350 s on 32 vCPUs (Intel Xeon)."]}